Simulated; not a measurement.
{"series": "the O 1s line of O that is bonded to two Ta and one Ti at an interface, from that of the amorphous Ta₂O₅ there, by the stack", "what_changes": "the stack, and the atom's own place and strain", "about": "These values are gathered from the members' own records, and the series may have further members that aren't given here. A pair of members is compared in the methods that have both. The methods disagree on it if two put it in opposite orders, each by more than any stated margin, and it's otherwise too close to tell if one is within that margin. Signs are counted likewise. A percentage is null where the mean size is within the margin. Agreement between methods doesn't show that they're right.", "quantities": [{"quantity": "its shift, in eV", "methods_and_checks": ["XPS binding energies by ΔSCF in VASP 6.6.1, with plane waves to 420 eV and PAW potentials, in the meta-GGA r²SCAN, the meta-GGA LAK and the GGA PBEsol, each self-consistent. A binding energy is the total energy with one core electron taken from one atom, less the ground state's, with the atoms held. The valence electrons relax about the hole. The hole is spherical and has no spin, and the other core electrons are frozen, so there are no multiplets, spin–orbit splittings, satellites or widths. The structures were relaxed beforehand in our DFT code's r²SCAN. The runs have the one k-point (¼, ¼, 0), 0.2 eV of Gaussian smearing and no spin. The electron goes to the Fermi level, so the cell stays neutral. The hole's periodic images are removed by this study's own model of a Gaussian charge between grounded plates, with the oxide's calculated optical permittivity. The metal's electrons screen the hole, partly on its own atom, whose gain is counted in the bands within about 1 eV of the Fermi level. Holes are made only in the metal and within about 5.5 Å of it, since in so small a cell a further one and its images can pull the oxide's conduction band down to the Fermi level. Each binding energy is calculated as a difference from the same line in a gas, and put on an absolute scale by the measured O 1s at 539.9 eV in H₂O (as given in Huang, J. Chem. Theory Comput., 20, 7990, 2024). A shift uses no measured value. Against measurements, this study's HSE06 values (r²SCAN's at metals) were off on average by 0.32 eV (28.4%) in 55 shifts of atoms at interfaces or defects (with the right sign in 50 of the 51 of 0.3 eV or more), 0.33 eV (12.1%) in 16 shifts between layers (with the right sign in 16 of the 16 of 0.3 eV or more) and 0.42 eV (42% of a typical shift of 1 eV) in 38 lines counted from another element's or from a metal's Fermi level. Our marks are 25% with nine right signs in ten for each of the first two groups, and 0.5 eV for the third. By those, the first misses. Without GeO₂'s values, whose miss led us to change Ge's PAW file, the first group was 0.29 eV (26.6%) off, and the first misses. 49 more measured values have no calculated one. A measured peak's assignment to a bonding is itself often inferred, and some were measured on another shell, as Ga's and Ge's 3d. Of the shifts in the first two groups, O's 12 were 0.50 eV (32.1%) off. As a test of the frozen core, HSE06's shifts between gas molecules were set against all-electron ΔSCF in PySCF: O 1s was, on average over 15 shifts, 0.02 eV (1%) off. Each value is one atom's, in one small model, and atoms of one bonding differ by a few tenths of an eV in a glass. The core is frozen but for the hole."], "members": [{"member": "O229 in a stack of amorphous Ta₂O₅ between TiN(001) electrodes, 2.2 Å into the amorphous Ta₂O₅ from the electrode's outer plane at interface 1", "note": "At a gate the oxide's mean line has the screening of up to three holes, which the metal screens unevenly, so it's uncertain by a few tenths of an eV.", "LAK": 0.08}, {"member": "O250 in a stack of amorphous Ta₂O₅ between TiN(001) electrodes with 5.2 more O per nm², 2.4 Å into the amorphous Ta₂O₅ from the electrode's outer plane at interface 1", "note": "At a gate the oxide's mean line has the screening of up to three holes, which the metal screens unevenly, so it's uncertain by a few tenths of an eV.", "r²SCAN": 0.16, "LAK": 0.19, "PBEsol": 0.11}]}]}